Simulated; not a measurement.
{"formula": "SrPdZnSn2", "space_group": "P4/nmm", "property": "optical response and colour of a metal", "method": {"name": "r²SCAN", "program": "dft", "known_error": "In our tests on 21 metals, its reflectance near 633 nm missed the measured one by 4 percentage points in the median, but by 19 to 28 in copper, TiN and AuAl₂, and in an earlier test by 38 in VN."}, "notes": ["The spectrum is that of independent particles, without local fields or spin–orbit coupling. The free electrons' damping isn't calculated, but taken as 0.1 eV. The transitions between bands are smeared by 0.1 eV, and their lifetimes, which would smooth peaks and dips, are left out.", "A reflectance is a flat surface's at normal incidence, and the colour is that of its mirror reflection in daylight. They and ε are means over polarisations. The film is free-standing and has that mean ε, and the sunlight is AM1.5G. The sphere is far smaller than the wavelength, and a value for a range is a mean over photon energy. The dip is the lowest clear local minimum from 390 to 750 nm, and its place is only rough.", "The lowest plasmon is taken as the first energy at which ε₁ rises through zero with an ε₂ under 2, or under 5 if that zero is sharp. The strongest peak of energy loss can lie far higher. Over 8 eV ε₁ often grazes zero, so the plasmon can be many eV wide, and another zero could have counted. Its energy hasn't been tested against measurement."], "values": {"unscreened_plasma_energy_of_free_electrons_eV": 4.95, "least_unscreened_plasma_energy_over_polarisations_eV": 3.73, "polarisation_of_plasmon_and_onset": "across c", "lowest_plasmon_eV": 11.99, "interband_onset_eV": null, "reflectance_percent": {"450 nm": 47, "550 nm": 43, "633 nm": 58, "650 nm": 59}, "permittivity_at_633_nm": {"ε1": -4.9, "ε2": 12}, "dip_in_reflectance": {"wavelength_nm": 560, "reflectance_percent": 42}, "interband_ε2": {"0.5 eV": 53, "0.75 eV": 38, "1 eV": 30, "1.25 eV": 20, "1.5 eV": 17, "2 eV": 11, "3 eV": 12, "5 eV": 6.2}, "plasmonic_quality_−ε1/ε2_at_633_nm": 0.41, "colour_CIELAB": {"L*": 73, "a*": 8, "b*": -1, "C*": 8}, "sunlight_absorbed_by_an_opaque_piece_percent": 39, "daylight_through_a_10_nm_film_percent": 38, "width_of_hyperbolic_range_eV": 0.0, "absorption_of_a_small_sphere_in_water_um2_per_um3": {"400 to 700 nm": 21, "700 to 1350 nm": 6.4}, "mean_interband_ε2_from_800_to_2500_nm": 30}, "structure": {"origin_choice": 2, "cell": {"a": 4.564, "c": 11.359}, "sites": [["Sr", "2c", 0.25, 0.25, 0.2482], ["Pd", "2c", 0.25, 0.25, 0.6283], ["Zn", "2a", 0.75, 0.25, 0], ["Sn", "2b", 0.75, 0.25, 0.5], ["Sn", "2c", 0.25, 0.25, 0.8621]], "relaxed_in": "r²SCAN", "starting_structure": "a calculated one from the Open Quantum Materials Database"}, "ground_state": {"method": "r²SCAN", "program": "dft", "energy_above_hull_meV_per_atom": 8, "magnetic_order": "none"}, "notes_on_the_results": {"notes": ["The free electrons' plasma energy is 4.95 eV (5.5 across c and 3.7 along c). The plasmon is given for light polarised across c, where the crystal conducts best. With the transitions between bands, the lowest plasmon lies at 11.99 eV, where that polarisation's ε₁ rises through zero and ε₂, with the free electrons' part, is 0.67. By axis, the lowest plasmons are: none under 8 eV across c and 2.13 eV along c.", "Up to 8 eV, the mean ε₂ of the transitions between bands has a local peak of 12 at 2.7 eV. For light polarised across c, the ε₂ of the transitions between bands is already over 1 at 0.3 eV, the lowest energy that is looked at, so no onset is given. A clear window, in which it stays under 1 just above the plasmon, is looked for only where the plasmon lies under 5 eV.", "At 633 nm, depending on the polarisation, it reflects 57% across c and 60% along c, a contrast of 3 points.", "Between 0.5 and 5 eV, a small sphere of it in water absorbs with its most prominent peak at 2.03 eV, where its cross-section for each volume is 25 μm² per μm³ and ε is −2.7 + 4.7i for the polarisation that absorbs most. By 5 eV that cross-section has risen further, to 84. The sphere's plasmon needs ε₁ near −3.5 and a small ε₂.", "From 2.13 eV to 3.20 eV, ε₁ is negative for one polarisation and positive for another. But to count as hyperbolic it has to be larger in size than ε₂ in both, and no such range is 0.05 eV wide. Within that stretch it comes nearest at 2.36 eV, where ε is −3.1 + 13i across c and 5.0 + 6.9i along c."]}, "run_times": {"this_property": ["r²SCAN single point with independent-particle optics (10 atoms, 256 k-points, 128-point k-mesh for the optics, 157 bands, k·p interpolation between the k-points): 2.0 min on 4 vCPUs (AMD EPYC)."]}}